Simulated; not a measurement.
{"formula": "BaPbO3", "space_group": "Imma", "property": "Seebeck coefficient against doping and temperature", "of": {"carriers": "electrons"}, "method": {"name": "Boltzmann equation at a constant relaxation time, on HSE06's bands with spin–orbit coupling", "program": "The DFT code and BoltzTraP2 26.3.1", "known_error": "In our tests on 16 doped crystals with gaps under 1 eV in r²SCAN, it missed 66 measured coefficients by 20 μV/K in the median, and nine in ten by under 70. Our tests had bands that were fitted to HSE06's levels at fewer k-points."}, "notes": ["The undoped values hang on the gap, and the coefficient above all on the assumption that electrons and holes have the same relaxation time. At 300 K they hold only for a perfect crystal, since a real one's defects can outnumber so few carriers.", "Each mass is that of one parabolic band with as many electrons and the same conductivity or Seebeck coefficient. Those are of the electrons alone, and count the undoped crystal's own among them.", "The values without an axis are for grains of all orientations side by side.", "While one sign of carrier conducts, the coefficient depends on how the relaxation time changes with energy, and not on its length. The second set of values has scattering in proportion to the density of states, which in doped crystals missed measurements by more, nearly always falling short, and sometimes had the wrong sign.", "The highest power factor is sought among the dopings of 10¹⁷ to 10²¹ per cm³ that give the coefficient the carriers' own sign, and leave the Fermi level within 0.5 eV of the gap.", "Doping only moves the Fermi level in the static crystal's bands, which is crude at 10²¹ per cm³. Phonon drag and polarons are left out, and whether the crystal can be so doped or so heated isn't calculated."], "caution": "Some of these results are doubtful; see the notes after them.", "structure": {"cell": {"a": 6.047, "b": 8.537, "c": 6.118}, "sites": [["Ba", "4e", 0, 0.25, 0.4953], ["Pb", "4a", 0, 0, 0], ["O", "4e", 0, 0.25, 0.9352], ["O", "8g", 0.25, 0.036, 0.25]], "relaxed_in": "r²SCAN", "starting_structure": "a measured one from the Crystallography Open Database"}, "values": {"net_doping_per_cm3": [1e+18, 1e+19, 1e+20, 1e+21], "seebeck_coefficient_microvolt_per_K": {"300 K": [-351, -166, -46, null], "600 K": [-310, -245, -88, null], "900 K": [-111, -219, -122, null]}, "seebeck_coefficient_with_scattering_by_density_of_states_microvolt_per_K": {"300 K": [-308, -130, -30, null], "600 K": [-370, -206, -62, null], "900 K": [-286, -236, -90, null]}, "seebeck_coefficient_by_axis_microvolt_per_K": {"a": {"300 K": [-351, -166, -46, null], "600 K": [-289, -244, -87, null], "900 K": [-88, -210, -121, null]}, "b": {"300 K": [-352, -168, -47, null], "600 K": [-348, -248, -90, null], "900 K": [-151, -234, -124, null]}, "c": {"300 K": [-350, -166, -46, null], "600 K": [-300, -244, -87, null], "900 K": [-105, -216, -122, null]}}, "conductivity_over_relaxation_time_1e18_per_ohm_m_s": {"300 K": [0.085, 0.85, 8.4, null], "600 K": [0.12, 0.85, 8.3, null], "900 K": [0.65, 1.1, 8.3, null]}, "conductivity_over_relaxation_time_by_axis_1e18_per_ohm_m_s": {"a": {"300 K": [0.097, 0.97, 9.4, null], "600 K": [0.14, 0.96, 9.4, null], "900 K": [0.76, 1.2, 9.3, null]}, "b": {"300 K": [0.075, 0.76, 7.6, null], "600 K": [0.1, 0.76, 7.6, null], "900 K": [0.56, 0.97, 7.6, null]}, "c": {"300 K": [0.084, 0.83, 8.0, null], "600 K": [0.12, 0.82, 8.0, null], "900 K": [0.64, 1.1, 8.0, null]}}, "undoped_seebeck_coefficient_microvolt_per_K": {"300 K": -222, "600 K": -112, "900 K": -85}, "undoped_seebeck_coefficient_with_scattering_by_density_of_states_microvolt_per_K": {"300 K": -801, "600 K": -417, "900 K": -291}, "undoped_seebeck_coefficient_by_axis_microvolt_per_K": {"a": {"300 K": -74, "600 K": -64, "900 K": -60}, "b": {"300 K": -639, "600 K": -213, "900 K": -128}, "c": {"300 K": -138, "600 K": -89, "900 K": -78}}, "undoped_conductivity_over_relaxation_time_1e18_per_ohm_m_s": {"300 K": 0.00025, "600 K": 0.075, "900 K": 0.63}, "undoped_conductivity_over_relaxation_time_by_axis_1e18_per_ohm_m_s": {"a": {"300 K": 0.00032, "600 K": 0.091, "900 K": 0.74}, "b": {"300 K": 0.00017, "600 K": 0.059, "900 K": 0.53}, "c": {"300 K": 0.00026, "600 K": 0.075, "900 K": 0.61}}, "undoped_carriers_of_each_sign_per_cm3": {"300 K": 1900000000000000.0, "600 K": 6.2e+17, "900 K": 5.4e+18}, "fermi_level_above_the_conduction_band_bottom_eV": {"300 K": [-0.04, 0.04, 0.23, null], "600 K": [-0.12, 0.0, 0.22, null], "900 K": [-0.11, -0.04, 0.21, null]}, "conductivity_mass_in_electron_masses": {"300 K": [0.33, 0.33, 0.34, null], "600 K": [0.33, 0.33, 0.34, null], "900 K": [0.34, 0.34, 0.34, null]}, "seebeck_mass_in_electron_masses": {"300 K": [0.33, 0.33, 0.33, null], "600 K": [0.33, 0.33, 0.33, null], "900 K": [0.33, 0.33, 0.33, null]}, "highest_power_factor_over_relaxation_time_1e10_W_per_m_K2_s": {"300 K": 2.4, "600 K": 6.9, "900 K": 12}, "doping_at_that_power_factor_per_cm3": {"300 K": 2e+19, "600 K": 5e+19, "900 K": 9e+19}, "seebeck_coefficient_at_that_power_factor_microvolt_per_K": {"300 K": -132, "600 K": -130, "900 K": -127}, "gap_of_these_bands_eV": 0.48}, "ground_state": {"method": "r²SCAN", "program": "dft", "energy_above_hull_meV_per_atom": 0, "magnetic_order": "none"}, "notes_on_the_results": {"notes": ["HSE06's levels were calculated at every k-point. A rough fit to them, from r²SCAN's bands, served only to choose the first of those k-points.", "The bands have a gap of 0.48 eV, against a gap of 0.27 eV in r²SCAN with spin–orbit coupling.", "Within 0.3 eV of their bottom, the conduction bands have minima at Γ (one valley).", "The sums count the calculated bands' states within 1.2 eV of the band edges, with BoltzTraP2's limit on the Fermi function's argument (fd._FD_XMAX) set to 60. For the second set, our script finds the mean squared velocity at each energy in bins of 0.005 meV, on up to eight randomly shifted k-meshes.", "BoltzTraP2 interpolated the bands from 379 k-points that symmetry leaves distinct, and misses further points near the edges by about 1 meV. As a check, the sums were repeated with those further points in the interpolation, with other random shifts. That changes the given tables of Seebeck coefficients and conductivities by 1% or less, with a coefficient's size taken as at least 86 μV/K and at most 500.", "The undoped crystal's own electrons and holes change the coefficient by 10 μV/K or more up to 10¹⁸ per cm³ at 600 K and up to 10¹⁹ at 900 K, and the second set's often at heavier doping and lower temperature too. Those values hang on the gap, and on giving electrons and holes the same relaxation time.", "A null Seebeck coefficient at one doping is where the Fermi level would lie over 0.5 eV beyond the gap, which wasn't calculated.", "The remaining notes are on the crystal's structure and ground state.", "In r²SCAN, a gap as narrow as this crystal's is often half the real one, or less."]}, "run_times": {"this_property": ["r²SCAN+SOC single point with band energies, 7 runs (10 atoms, 5×5×5 k-mesh): from 6 s (bands at 8 k-points) to 29 s (bands at 143 k-points) on 16 vCPUs (AMD EPYC), summing to 2.0 min.", "Gaussian-process model of a hybrid's correction to the bands, 4 runs: 2 to 4 s each on 4 vCPUs (Intel Xeon), summing to 11 s.", "HSE06+SOC single point with band energies, 3 runs (10 atoms, 3×3×3 k-mesh, light settings): from 48 s (bands at 25 k-points) to 67 s (bands at 20 k-points) on 16 vCPUs (AMD EPYC), summing to 2.7 min.", "HSE06+SOC single point with band energies, 3 runs (10 atoms, 3×3×3 k-mesh, light settings): from 62 s (bands at 5 k-points) to 14 min (bands at 224 k-points) on 16 vCPUs (Intel Xeon), summing to 25 min.", "BoltzTraP2, band interpolation and Boltzmann transport, 2 runs (10 atoms, 8 bands): 9 s (379 irreducible k-points) and 15 s (411 irreducible k-points) on 4 vCPUs.", "BoltzTraP2, band interpolation and search for valleys (10 atoms, 8 bands, 379 irreducible k-points): 3 s on 4 vCPUs (Intel Xeon).", "Together these used 7.9 vCPU-hours."]}}